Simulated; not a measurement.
{"formula": "Sc2Mo4Cu3C3", "space_group": "C2/c", "property": "orbital make-up of the electronic states", "method": {"name": "r²SCAN, with Löwdin's projections of the states", "program": "our DFT code", "known_error": "In our tests on 61 crystals, our DFT code and VASP agreed within 0.05 eV on a centre and 1 point on a share nine times in ten, but another choice of orbitals often changes a share by 10 to 60% of itself, and typically moves a centre by 0.1 eV, or by 0.3 for an early metal's d and 0.7 for a metal's p."}, "notes": ["Our DFT code projects the states on free atoms' orbitals, made orthogonal by Löwdin's method, and our own script averages over energy, so counts and shares are approximate.", "A shell's centre is the mean energy of the middle 80% of its filled states, over all its element's atoms, and its marks are the means around their 10% and 90% points. Its count includes its share of the bonds, so a formally empty shell has one too.", "Energies are from the Fermi level, and states are counted down to −12 eV, or −17 for Sc 3d, Mo 4d and C 2p. A shell may have gaps between its marks, so its centre is a mean and needn't be a level. Weight in a distant band can pull a mark far out, and the centre too.", "Densities of states are of both spins, and are converged to about 5%, except beside narrow peaks and in dips. Those at the Fermi level are averaged over about 0.1 eV, so beside a steep edge they take in its tail.", "The rest of the states lies in shells that aren't named, such as most elements' outer s, or in no orbital, as between the atoms. Most metals' empty p shells aren't projected on, so their neighbours' counts and shares take in part of that weight.", "The d shell of Sc is wide enough to take in part of the neighbours' states, so its weight in the filled states and at the Fermi level can be too high."], "structure": {"cell": {"a": 9.183, "b": 5.312, "c": 13.563, "beta": 103.91}, "sites": [["Sc", "8f", 0.0395, 0.0813, 0.8839], ["Mo", "8f", 0.1116, 0.4038, 0.0821], ["Mo", "8f", 0.2276, 0.4215, 0.4178], ["Cu", "4e", 0, 0.4226, 0.25], ["Cu", "8f", 0.2434, 0.1552, 0.2526], ["C", "4c", 0.25, 0.25, 0], ["C", "8f", 0.0844, 0.2529, 0.4999]], "relaxed_in": "r²SCAN", "starting_structure": "a calculated one from the Open Quantum Materials Database"}, "values": {"filled_shells": {"Sc 3d": {"electrons_per_atom": 1.8, "centre_eV": -2.46, "lower_mark_eV": -6.9, "upper_mark_eV": -0.3}, "Mo 4d": {"electrons_per_atom": 5.2, "centre_eV": -3.28, "lower_mark_eV": -7.4, "upper_mark_eV": -0.5}, "Cu 3d": {"electrons_per_atom": 9.7, "centre_eV": -2.97, "lower_mark_eV": -3.8, "upper_mark_eV": -1.9}, "C 2p": {"electrons_per_atom": 3.1, "centre_eV": -4.79, "lower_mark_eV": -6.3, "upper_mark_eV": -2.6}}, "states_at_the_fermi_level_per_eV_per_atom": 0.5, "mean_states_per_eV_per_atom_in_ranges_from_the_fermi_level": {"−1.5 to 0 eV": 0.62, "−0.3 to 0 eV": 0.58, "0 to 0.3 eV": 0.47, "0 to 1.5 eV": 0.55}, "shares_at_the_fermi_level_percent": {"Mo 4d": 52, "Sc 3d": 19, "Cu 3d": 8, "C 2p": 6, "the rest": 15}, "states_at_the_fermi_level_per_eV_per_atom_of_its_element": {"Sc 3d": 0.57, "Mo 4d": 0.78, "Cu 3d": 0.17, "C 2p": 0.12}}, "ground_state": {"method": "r²SCAN", "program": "our DFT code", "energy_above_hull_meV_per_atom": 80, "magnetic_order": "none"}, "notes_on_the_results": {"notes": ["Within 1.5 eV of the Fermi level the density of states, per eV and atom and averaged over about 0.1 eV, is highest (0.75) at −1.05 eV. Within 1.5 eV of the Fermi level it is lowest (0.44) at +0.15 eV."]}, "run_times": {"this_property": ["Our DFT code, r²SCAN single point with density of states (24 atoms, 8×8×8 k-mesh, 15×15×15 k-mesh for the density of states): 13 min on 16 vCPUs (Intel Xeon)."]}}